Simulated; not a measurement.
{"formula": "ZrSnSe4", "space_group": "Imm2", "property": "effective masses", "method": {"name": "r²SCAN+rVV10 without spin–orbit coupling or phonons, as the bare bands' conductivity masses, averaged over each edge's carriers at 300 K", "program": "The DFT code and BoltzTraP2 26.3.1", "known_error": "In our tests against HSE06 with spin–orbit coupling, r²SCAN's mean masses were 8% off for the electrons of 12 semiconductors and 13% off for the holes of nine, which were mostly too light."}, "notes": ["The layers lie in the ab plane.", "A carrier's mass is the harmonic mean over directions.", "The distance to the next band is the least at one k-point, among the states within 0.1 eV of the edge.", "Spin–orbit coupling on its heavy atoms can change the masses markedly.", "Values are capped at 50 mₑ. A heavier mass is only rough, and the interpolation's noise can make it far too light.", "Coordinates of k are in the reciprocal axes of the conventional cell."], "caution": "The crystal's structure or ground state is in some doubt; see the notes after the results.", "values": {"electron_mass_mₑ": 0.41, "electron_masses_by_direction_mₑ": {"along b": 0.15, "along a": 1.6, "along c": "over 50"}, "electron_mass_within_layers_mₑ": 0.27, "electron_density_of_states_mass_mₑ": 3.0, "effective_density_of_conduction_states_at_300_K_per_cm3": 1.3e+20, "conduction_bottom_at": "near k = (0.28, 0.5, 0.5)", "distance_to_the_next_conduction_band_eV": 0.46, "hole_mass_mₑ": 0.6, "hole_masses_by_direction_mₑ": {"along c": 0.33, "along b": 0.76, "along a": 1.6}, "hole_mass_within_layers_mₑ": 1.0, "hole_density_of_states_mass_mₑ": 1.2, "effective_density_of_valence_states_at_300_K_per_cm3": 3.2e+19, "valence_top_at": "near k = (0, 0.1, 1)", "distance_to_the_next_valence_band_eV": 0.51}, "structure": {"cell": {"a": 3.801, "b": 5.611, "c": 14.906}, "sites": [["Zr", "2a", 0, 0, 0], ["Sn", "2a", 0, 0, 0.317], ["Se", "2b", 0, 0.5, 0.3698], ["Se", "2b", 0, 0.5, 0.946], ["Se", "4d", 0, 0.2901, 0.6108]], "relaxed_in": "r²SCAN+rVV10", "starting_structure": "a calculated one, made by putting other elements into a structure from the Materials Project or the Crystallography Open Database and relaxing it with the learned potential PET-OMat"}, "ground_state": {"method": "r²SCAN+rVV10", "program": "dft", "energy_above_hull_meV_per_atom": 58, "magnetic_order": "none"}, "notes_on_the_results": {"notes": ["Electrons, whose edge lies at a point near k = (0.28, 0.5, 0.5): 0.15 mₑ along b, 1.59 along a and over 58 along c, with a harmonic mean of 0.41. Within the layers the mass runs from 0.15 mₑ along b to 1.59 along a, with a harmonic mean of 0.27. Their density-of-states mass, with all bands and valleys, is 3.00 mₑ. At the edge's own wavevector, the next band lies 1.53 eV higher. Among the states within 0.1 eV of the edge, that vertical distance falls to about 0.46 eV.", "The remaining notes are on the crystal's structure and ground state.", "In r²SCAN+rVV10, a gap as narrow as this crystal's is often half the real one, or less."]}, "run_times": {"this_property": ["r²SCAN+rVV10 single point with band energies (6 atoms, 200 k-points, bands at 77 k-points): 18 s on 4 vCPUs (AMD EPYC).", "r²SCAN+rVV10 single point with band energies, 4 runs (6 atoms, 200 k-points): from 14 s (bands at 275 k-points) to 22 s (bands at 320 k-points) on 16 vCPUs (AMD EPYC), summing to 71 s.", "BoltzTraP2, band interpolation and Boltzmann transport (6 atoms, 3 bands, 566 irreducible k-points): 7 s on 4 vCPUs (AMD EPYC).", "Together these used 21 vCPU-minutes."]}}